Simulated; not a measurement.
{"formula": "Sc2V4Al3C3", "space_group": "C2/c", "property": "Bader charges", "method": {"name": "r²SCAN, with Bader's analysis of the density", "program": "our DFT code", "known_error": "In our tests on over 100 crystals, our DFT code's and VASP's mean charges of an element differed by 0.01 e in the median, and by about 0.3 e at most, in perchlorates, where our DFT code's match a calculation with all the electrons."}, "notes": ["A Bader charge is not an oxidation state: in a salt it's usually smaller, and in an alloy it also counts how the atoms share the space.", "Our own script averages the atoms' charges, and gives any maximum of the density on a bond between two like atoms of a non-metal or metalloid to those atoms.", "Electrons between the atoms, as in an electride, count as an atom's unless the density has a maximum there."], "caution": "The crystal's structure or ground state is in some doubt; see the notes after the results.", "values": {"mean_charges_e": {"Sc": 1.6, "V": 1.07, "Al": -0.64, "C": -1.86}, "mean_basin_volumes_Å3": {"Sc": 10.7, "V": 10.4, "Al": 19.8, "C": 12.2}}, "structure": {"cell": {"a": 9.164, "b": 5.286, "c": 13.518, "beta": 103.43}, "sites": [["Sc", "8f", 0.0409, 0.0792, 0.8895], ["V", "8f", 0.1089, 0.4044, 0.0746], ["V", "8f", 0.2308, 0.4228, 0.4255], ["Al", "4e", 0, 0.427, 0.25], ["Al", "8f", 0.2449, 0.1591, 0.2516], ["C", "4c", 0.25, 0.25, 0], ["C", "8f", 0.0869, 0.2606, 0.5]], "relaxed_in": "r²SCAN", "starting_structure": "a calculated one from the Open Quantum Materials Database"}, "ground_state": {"method": "r²SCAN", "program": "our DFT code", "energy_above_hull_meV_per_atom": 0, "magnetic_order": "ferromagnetic", "kind_of_order_is_decided_in_this_method": false}, "notes_on_the_results": {"notes": ["The remaining notes are on the crystal's structure and ground state.", "The magnetic order is undecided, since the lowest states are too close to rank with confidence. DFT often gives a metal weak moments that the real one lacks, so this one's may not be real."]}, "run_times": {"this_property": ["Our DFT code, r²SCAN single point with Bader charges (24 atoms, 300 k-points, spin-polarised): 2.4 min on 16 vCPUs (AMD EPYC)."]}}